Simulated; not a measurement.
{"formula": "Cs2RuO4", "space_group": "Pnma", "property": "electric field gradients and quadrupole couplings", "method": {"name": "r²SCAN", "program": "dft", "known_error": "In our tests on 74 crystals, none a known magnet or with a U, 83 quadrupole couplings lay typically 10% from the measured ones, but small ones can be far off, and in four salts with nearly degenerate d orbitals Fe's Mössbauer splittings were mostly 1.6 to 3 times too large."}, "notes": ["The gradients are for atoms at rest. Vzz is the tensor's principal value of largest size. A coupling is the size of eQVzz/h, for the isotope's tabulated quadrupole moment Q (Stone, IAEA, INDC(NDS)-0833, 2021). A site's number counts its element's sites in the structure's order.", "The gradients are those of the magnetic state, whose order, uneven filling of the orbitals or slight distortion can give a site a gradient or an asymmetry that the structure's symmetry forbids. Where it makes a site's atoms differ, the largest is given. An NQR line leaves out the hyperfine field of that order, which would split it.", "The remaining notes are on the crystal's structure and ground state.", "r²SCAN can choose the wrong magnetic order, or give one to a crystal that really has none."], "caution": "The crystal's structure or ground state is in some doubt; see the notes after the results.", "structure": {"cell": {"a": 8.529, "b": 6.462, "c": 11.503}, "sites": [["Cs", "4c", 0.0105, 0.25, 0.2033], ["Cs", "4c", 0.3351, 0.25, 0.914], ["Ru", "4c", 0.2749, 0.25, 0.5787], ["O", "4c", 0.2029, 0.25, 0.4334], ["O", "4c", 0.4815, 0.25, 0.5826], ["O", "8d", 0.1986, 0.0261, 0.6477]], "relaxed_in": "r²SCAN", "starting_structure": "a calculated one from the Materials Project"}, "values": {"sites": {"Cs1": {"Vzz_1e21_V_per_m2": -5.85, "asymmetry": 0.66, "isotope": "133Cs", "quadrupole_coupling_size_MHz": 0.485, "highest_NQR_line_MHz": 0.099}, "Cs2": {"Vzz_1e21_V_per_m2": 2.42, "asymmetry": 0.15, "isotope": "133Cs", "quadrupole_coupling_size_MHz": 0.201, "highest_NQR_line_MHz": 0.043}, "Ru": {"Vzz_1e21_V_per_m2": 0.88, "asymmetry": 0.12, "isotope": "101Ru", "quadrupole_coupling_size_MHz": 9.74, "highest_NQR_line_MHz": 2.91}, "O1": {"Vzz_1e21_V_per_m2": 9.49, "asymmetry": 0.04, "Vzz_axis": "towards a neighbouring Ru", "isotope": "17O", "quadrupole_coupling_size_MHz": 5.87, "highest_NQR_line_MHz": 1.76}, "O2": {"Vzz_1e21_V_per_m2": 8.4, "asymmetry": 0.02, "Vzz_axis": "along a (towards a neighbouring Ru)", "isotope": "17O", "quadrupole_coupling_size_MHz": 5.2, "highest_NQR_line_MHz": 1.56}, "O3": {"Vzz_1e21_V_per_m2": 9.18, "asymmetry": 0.03, "Vzz_axis": "towards a neighbouring Ru", "isotope": "17O", "quadrupole_coupling_size_MHz": 5.68, "highest_NQR_line_MHz": 1.7}}}, "ground_state": {"method": "r²SCAN", "program": "dft", "energy_above_hull_meV_per_atom": 0, "magnetic_order": "antiferromagnetic"}, "notes_on_the_results": {"notes": ["By Löwdin's projections, O1's p orbital along the axis of Vzz holds 1.41 electrons, and the two across it 1.68 each on average; O2's p orbital along the axis of Vzz holds 1.41 electrons, and the two across it 1.67 each on average; O3's p orbital along the axis of Vzz holds 1.41 electrons, and the two across it 1.68 each on average. These counts move charge from anions to cations, so they compare only between sites with like neighbours, and to about 0.03 electron. In our tests such counts followed large changes of a gradient, but not always those of about 10%.", "The remaining notes are on the crystal's structure and ground state.", "Without a U, the gap in r²SCAN of a compound with moments on an open d shell can be several times too narrow.", "The ground state leaves out spin–orbit coupling, which is strong on Ru, and can change or remove the moments, and with them the order and any gap."]}, "run_times": {"this_property": ["r²SCAN single point with electric field gradients (56 atoms, 36 k-points, spin-polarised): 62 s on 16 vCPUs (AMD EPYC).", "r²SCAN single point (56 atoms, 36 k-points, spin-polarised): 1.7 min on 16 vCPUs (AMD EPYC).", "Together these used 43 vCPU-minutes."]}}